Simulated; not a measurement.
{"formula": "SrZn3(CO3)4", "space_group": "R32", "property": "spin–orbit splittings at the band edges", "method": {"name": "r²SCAN with spin–orbit coupling", "program": "dft", "known_error": "In our tests on 11 semiconductors with no atom heavier than tellurium, r²SCAN's split-off energies were typically 5% under the measured ones (in Carrier and Wei, arXiv:cond-mat/0403409), while its gaps are usually too narrow, and its spin splittings have had only one test against measurement (Sakano et al., arXiv:1205.3005)."}, "notes": ["The bands, and so the gap, were made self-consistent with spin–orbit coupling, with no atom moved.", "Coordinates of k are in the reciprocal axes of the conventional cell.", "The remaining notes are on the crystal's structure and ground state.", "The gap in r²SCAN is typically 20 to 30% too narrow, by our tests."], "structure": {"cell": {"a": 9.602, "c": 7.932}, "sites": [["Sr", "3a", 0, 0, 0], ["Zn", "9d", 0.5419, 0, 0], ["C", "3b", 0, 0, 0.5], ["C", "9e", 0.4543, 0, 0.5], ["O", "9e", 0.5895, 0, 0.5], ["O", "9e", 0.8657, 0, 0.5], ["O", "18f", 0.0096, 0.2099, 0.1882]], "relaxed_in": "r²SCAN", "starting_structure": "a calculated one from the Alexandria database"}, "values": {"r²SCAN_gap_without_the_coupling_eV": 4.59, "r²SCAN_gap_with_the_coupling_eV": 4.59, "valence_top_at": "zone-boundary point k = (0, 1, 0.5)", "conduction_bottom_at": "near k = (0, 0.01, 0.69)", "valence_spin_splitting_meV": 0, "valence_spin_splitting_coefficient_α_eV_Å": "under 0.05", "conduction_spin_splitting_meV": 0}, "ground_state": {"method": "r²SCAN", "program": "dft", "energy_above_hull_meV_per_atom": 29, "magnetic_order": "none"}, "notes_on_the_results": {"notes": ["Without the coupling, neither edge is a threefold level that lies clear of the other bands, so no split-off energy is given.", "Spins at the valence edge: the band's two branches lie within 1 meV of each other. Near the zone-boundary point k = (0, 1, 0.5) they have no splitting that is linear in k, or one with a coefficient under 0.05 eV Å. The fit gives about 0.005, which is too small to be resolved here.", "Spins at the conduction edge: the band's two branches lie within 1 meV of each other. The edge is a valley away from the k-points at which time reversal makes them meet, so it has no linear coefficient."]}, "run_times": {"this_property": ["r²SCAN+SOC single point with band energies (20 atoms, 54 k-points, with a search for the band edges over many further k-points): 38 s on 16 vCPUs (AMD EPYC)."]}}